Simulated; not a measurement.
{"formula": "KCu4AsS4", "space_group": "P2_1", "property": "the band gap in the modified Becke–Johnson potential, a semilocal stand-in for a hybrid", "method": {"name": "the mBJ potential, starting from the crystal as relaxed in r²SCAN", "program": "VASP 6.6.1", "run_in": "mBJ", "in_general": "Tran and Blaha's potential (2009) is made for gaps. It is self-consistent on the ground state's structure and magnetic order, without spin–orbit coupling. In our tests against measured gaps, it erred by 0.2 eV without bias for 29 common s–p semiconductors, where r²SCAN was 0.55 too low. mBJ averaged 0.7 too low for wide-gap insulators, 0.4 for empty d shells and 1.3 for copper(I). Open d shells can be far off. VASP gives the potential and its levels, and our own scripts find the band edges.", "caveats": ["The authors of mBJ fitted its two parameters to the measured band gaps of 23 solids, and this crystal may have been among them."]}, "values": {"band_gap_in_mBJ_in_eV": 1.55, "excess_of_the_least_direct_gap_over_the_band_gap_in_mBJ_in_eV": 0.07}, "structure": {"cell": {"a": 6.498, "b": 6.388, "c": 9.571, "beta": 102.97}, "sites": [["K", "2a", 0.1749, 0, 0.1363], ["Cu", "2a", 0.1347, 0.4907, 0.3889], ["Cu", "2a", 0.2065, 0.143, 0.5462], ["Cu", "2a", 0.4242, 0.1156, 0.8739], ["Cu", "2a", 0.48, 0.8543, 0.514], ["As", "2a", 0.3014, 0.6392, 0.7474], ["S", "2a", 0.0375, 0.4421, 0.6017], ["S", "2a", 0.1138, 0.9059, 0.8082], ["S", "2a", 0.3438, 0.4379, 0.9481], ["S", "2a", 0.4391, 0.622, 0.341]], "relaxed_in": "r²SCAN", "starting_structure": "a measured one from the Crystallography Open Database"}, "notes_on_the_results": {"notes": ["Band gap in mBJ, by VASP, on the structure that r²SCAN gave: 1.55 eV, indirect, from Γ to the zone-boundary point k = (0, 0, 0.5). The least direct gap is 1.63 eV, at a point near k = (0.2, 0, −0.17). Here k is in the reciprocal axes of the conventional cell.", "The potential's strength c, which follows from the cell's mean of |∇ρ|/ρ, is 1.28. Becke and Johnson's own potential has c = 1.", "Band gap in r²SCAN itself, by our DFT code in the ground state: 1.43 eV, indirect, from a point near k = (0.15, 0, −0.1) to the zone-boundary point k = (0, 0, 0.5)."]}, "run_times": {"this_calculation": ["VASP, mBJ ground state and band-edge search (20 atoms, 24 k-points): 19 min on 16 vCPUs (Intel Xeon)."]}}